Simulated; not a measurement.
{"formula": "Y6Bi2TeSe3", "space_group": "C2/m", "property": "optical response and colour of a metal", "method": {"name": "r²SCAN+rVV10", "program": "dft", "known_error": "In our tests on 21 metals, its reflectance near 633 nm missed the measured one by 4 percentage points in the median, but by 19 to 28 in copper, TiN and AuAl₂, and in an earlier test by 38 in VN."}, "notes": ["The spectrum is that of independent particles, without local fields or spin–orbit coupling. The free electrons' damping isn't calculated, but taken as 0.1 eV. The transitions between bands are smeared by 0.1 eV, and their lifetimes, which would smooth peaks and dips, are left out.", "A reflectance is a flat surface's at normal incidence, and the colour is that of its mirror reflection in daylight. They and ε are means over polarisations. The film is free-standing and has that mean ε, and the sunlight is AM1.5G. The sphere is far smaller than the wavelength, and a value for a range is a mean over photon energy. The dip is the lowest clear local minimum from 390 to 750 nm, and its place is only rough.", "The lowest plasmon is taken as the first energy at which ε₁ rises through zero with an ε₂ under 2, or under 5 if that zero is sharp. The strongest peak of energy loss can lie far higher. Over 8 eV ε₁ often grazes zero, so the plasmon can be many eV wide, and another zero could have counted. Its energy hasn't been tested against measurement."], "structure": {"cell": {"a": 18.503, "b": 4.229, "c": 8.489, "beta": 103.78}, "sites": [["Y", "4i", 0.1619, 0, 0.5956], ["Y", "4i", 0.173, 0, 0.0723], ["Y", "4i", 0.495, 0, 0.268], ["Bi", "4i", 0.334, 0, 0.6677], ["Te", "2a", 0, 0, 0], ["Se", "2c", 0, 0, 0.5], ["Se", "4i", 0.334, 0, 0.1658]], "relaxed_in": "r²SCAN+rVV10", "starting_structure": "a calculated one from the Alexandria database"}, "values": {"unscreened_plasma_energy_of_free_electrons_eV": 3.21, "least_unscreened_plasma_energy_over_polarisations_eV": 2.76, "polarisation_of_plasmon_and_onset": "in the direction in which the crystal conducts best", "lowest_plasmon_eV": 15.57, "interband_onset_eV": null, "reflectance_percent": {"450 nm": 31, "550 nm": 28, "633 nm": 30, "650 nm": 31}, "permittivity_at_633_nm": {"ε1": 2.3, "ε2": 6.8}, "dip_in_reflectance": {"wavelength_nm": 540, "reflectance_percent": 28}, "interband_ε2": {"0.5 eV": 35, "0.75 eV": 16, "1 eV": 9.0, "1.25 eV": 16, "1.5 eV": 8.9, "2 eV": 6.6, "3 eV": 8.7, "5 eV": 8.3}, "colour_CIELAB": {"L*": 60, "a*": 4, "b*": -4, "C*": 6}, "sunlight_absorbed_by_an_opaque_piece_percent": 56, "daylight_through_a_10_nm_film_percent": 53, "width_of_hyperbolic_range_eV": 0.3, "absorption_of_a_small_sphere_in_water_um2_per_um3": {"400 to 700 nm": 17, "700 to 1350 nm": 13}, "mean_interband_ε2_from_800_to_2500_nm": 16}, "ground_state": {"method": "r²SCAN+rVV10", "program": "dft", "energy_above_hull_meV_per_atom": 32, "magnetic_order": "none"}, "notes_on_the_results": {"notes": ["The free electrons' plasma energy is 3.21 eV (3.5 along b, 3.3 at 48° from c and 2.8 at 34° from a). The plasmon is given for light polarised in the direction in which the crystal conducts best. That polarisation's ε₁ first rises through zero at 1.75 eV, but with an ε₂ of 6.0 that is too damped to count as a plasmon. The lowest zero that is sharp, or has little loss, is the plasmon at 15.57 eV.", "Up to 8 eV, the mean ε₂ of the transitions between bands has local peaks of 17 at 1.2 eV and 8.6 at 3.0 eV. For light polarised in the direction in which the crystal conducts best, the ε₂ of the transitions between bands is already over 1 at 0.3 eV, the lowest energy that is looked at, so no onset is given. A clear window, in which it stays under 1 just above the plasmon, is looked for only where the plasmon lies under 5 eV.", "At 633 nm, depending on the polarisation, the reflectance runs from 28 to 35%, a contrast of 7 points.", "Between 0.5 and 5 eV, a small sphere of it in water absorbs with its most prominent peak at 1.60 eV, where its cross-section for each volume is 21 μm² per μm³ and ε is −1.3 + 6.0i for the polarisation that absorbs most. By 5 eV that cross-section has risen further, to 41. The sphere's plasmon needs ε₁ near −3.5 and a small ε₂.", "From 0.79 eV to 1.09 eV the crystal is hyperbolic: ε₁ is negative for one polarisation and positive for another, and in both larger in size than ε₂. The loss matters least at 0.88 eV, where ε is −24 + 12i along b and 12 + 5.2i at 35° from c. Its lower end is set by the positive ε₁, and just beyond it ε is 4.6 + 4.9i at 34° from c. Its upper end is set by the positive ε₁, and just beyond it ε is 23 + 26i at 36° from c."]}, "run_times": {"this_property": ["r²SCAN+rVV10 single point with independent-particle optics (12 atoms, 200 k-points, 100-point k-mesh for the optics, 200 bands, k·p interpolation between the k-points): 92 s on 16 vCPUs (AMD EPYC)."]}}